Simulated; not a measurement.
{"formula": "Cs2NaInI6", "space_group": "Fm-3m", "property": "effective masses", "method": {"name": "r²SCAN+rVV10 without spin–orbit coupling or phonons, as the bare bands' conductivity masses, averaged over each edge's carriers at 300 K", "program": "The DFT code and BoltzTraP2 26.3.1", "known_error": "In our tests against HSE06 with spin–orbit coupling, r²SCAN's mean masses were 8% off for the electrons of 12 semiconductors and 13% off for the holes of nine, which were mostly too light."}, "notes": ["The distance to the next band is the least at one k-point, among the states within 0.1 eV of the edge.", "Spin–orbit coupling on its heavy atoms can change the masses markedly.", "Spin–orbit coupling splits a degenerate valence top, and in our tests on nine cubic crystals made the holes' density-of-states mass 1.8 times lighter.", "The remaining notes are on the crystal's structure and ground state.", "The gap of a halide in r²SCAN+rVV10 is typically 25 to 35% too narrow, by our tests.", "With spin–orbit coupling a gap in r²SCAN+rVV10 is usually too narrow, so it needn't be nearer the real one than the gap without."], "structure": {"cell": {"a": 11.955}, "sites": [["Cs", "8c", 0.25, 0.25, 0.25], ["Na", "4a", 0, 0, 0], ["In", "4b", 0.5, 0.5, 0.5], ["I", "24e", 0.2572, 0, 0]], "relaxed_in": "r²SCAN+rVV10", "starting_structure": "a calculated one from the Alexandria database"}, "values": {"electron_mass_mₑ": 0.28, "electron_density_of_states_mass_mₑ": 0.27, "effective_density_of_conduction_states_at_300_K_per_cm3": 3.4e+18, "conduction_bottom_at": "Γ", "distance_to_the_next_conduction_band_eV": 3.4, "hole_mass_mₑ": 1.3, "hole_density_of_states_mass_mₑ": 5.0, "effective_density_of_valence_states_at_300_K_per_cm3": 2.8e+20, "valence_top_at": "Γ", "distance_to_the_next_valence_band_eV": 0.0}, "ground_state": {"method": "r²SCAN+rVV10", "program": "dft", "energy_above_hull_meV_per_atom": 26, "magnetic_order": "none"}, "notes_on_the_results": {"notes": ["Three bands meet at the valence top, to within 5 meV."]}, "run_times": {"this_property": ["r²SCAN+rVV10 single point with band energies, 2 runs (10 atoms, 3×3×3 k-mesh): 7 s (bands at 1 k-point) and 17 s (bands at 10 k-points) on 4 vCPUs (Intel Xeon).", "r²SCAN+rVV10 single point with band energies, 5 runs (10 atoms, 3×3×3 k-mesh): from 7 s (bands at 65 k-points) to 29 s (bands at 320 k-points) on 16 vCPUs, summing to 72 s.", "BoltzTraP2, band interpolation and Boltzmann transport (10 atoms, 7 bands, 245 irreducible k-points): 7 s on 4 vCPUs (Intel Xeon).", "Together these used 21 vCPU-minutes."]}}